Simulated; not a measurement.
{"formula": "LiHo3Ge2O8F2", "space_group": "C2/c", "property": "point defect", "of": {"defect": "Li vacancy"}, "method": {"name": "r²SCAN supercell at one k-point, searched from several starting structures in PBEsol, corrected for its size, and set against HSE06's band edges", "program": "VASP 6.6.1, with our DFT code for the band edges and the permittivity, and pydefect 0.10.1 for the correction", "known_error": "This sort of defect wasn't checked systematically, but donors' levels deeper than 0.1 eV were 0.4 eV from measured ones on average, and anion vacancies' 0.6 eV, and localised holes were up to 0.8 eV too deep; formation energies were 0.5 eV off for Schottky and Frenkel pairs, nearly all in halides, and a like calculation of neutral oxygen vacancies was 0.8 eV off."}, "notes": ["Charges from +3 to −1 were calculated, in a supercell of 96 atoms whose images lie 11.6 Å apart. There, at one mean-value k-point, away from Γ, VASP relaxed 13 defect structures with PBEsol, and then, with r²SCAN, the best at each charge that the defect held. A relaxation stops, often at its first step in the second functional, once it is predicted to gain under 4 meV more in the first or 8 meV in the second, and that gain is counted. One that runs out of steps may have up to 50 meV left. The size correction (after Kumagai and Oba) uses a static permittivity of 11.4 to 16.5 by axis.", "Aligned by the mean electrostatic potential, HSE06's valence-band top lies 0.78 eV below r²SCAN's, and its conduction-band bottom 0.32 eV above r²SCAN's, whose gap is 5.08 eV with the supercell's settings. The 4f electrons of Ho are held in the core, so any band edge, level or trapping that they would bring is left out. Unless it is said below, a deep level stays put while those edges move, so its depth changes by that edge's shift.", "The remaining notes are on the crystal's structure and ground state.", "Ho is calculated as trivalent, with its 4f electrons held in the core, so their moment and levels are left out. Its PAW file is pslibrary's, regenerated with an added f projector that was set by agreement with VASP.", "The gap in r²SCAN is usually too narrow, but the 4f levels that are left out, above all Pr's and Tb's, can really lie inside a wide gap, and make the real one narrower still."], "caution": "Some of these results are doubtful; see the notes after them.", "structure": {"cell": {"a": 17.533, "b": 5.04, "c": 11.574, "beta": 130.71}, "sites": [["Li", "4c", 0.25, 0.25, 0], ["Ho", "4e", 0, 0.7104, 0.25], ["Ho", "8f", 0.1212, 0.2939, 0.1496], ["Ge", "8f", 0.1455, 0.2645, 0.4901], ["O", "8f", 0.0329, 0.4229, 0.4283], ["O", "8f", 0.1321, 0.0796, 0.9756], ["O", "8f", 0.1556, 0.4313, 0.3665], ["O", "8f", 0.2285, 0.4055, 0.6712], ["F", "8f", 0.0701, 0.0929, 0.6676]], "relaxed_in": "r²SCAN", "starting_structure": "a measured one from the Crystallography Open Database"}, "values": {"host_band_gap_eV": 6.18, "stable_charges": [0, -1], "further_charges_may_be_stable": true, "transition_levels": [{"charges": "0/-1", "above_valence_band_eV": 1.6, "below_conduction_band_eV": 4.58, "kind": "hole localised at the defect"}], "formation_energy_with_fermi_level_at_valence_band_top_eV": {"+1": 2.75, "0": 2.04, "-1": 3.64}, "formation_energy_with_fermi_level_in_mid_gap_eV": 0.55, "growth_for_these_energies": {"favours_the_defect": "most", "chemical_potentials_from_elements_at_0_K_eV": {"Li": -3.05}, "in_equilibrium_with": ["the phases into which the crystal would decompose, in its place", "O₂ gas at 1000 K and 1 bar", "solid LiF from the Materials Project", "solid HoOF from the Materials Project", "solid Ho₃O₂F₅ (structure by analogy)"]}, "opposite_growth": {"chemical_potentials_from_elements_at_0_K_eV": {"Li": -1.91}, "in_equilibrium_with": ["the phases into which the crystal would decompose, in its place", "elemental Ge", "solid LiF from the Materials Project", "solid HoOF from the Materials Project", "solid Ho₂Ge₂O₇ from the Materials Project", "solid LiHoGeO₄ (structure by analogy)"], "adds_to_formation_energy_eV": 1.14}, "unpaired_electrons": {"0": 1, "-1": 0}, "capture_of_a_carrier": {"charge_before": 0, "captures": "electron", "zero_phonon_line_eV": 4.58, "relaxation_energy_eV": 1.52, "mean_phonon_energy_meV": 46, "huang_rhys_factor": 33.2, "classical_barrier_to_nonradiative_capture_eV": 1.53, "emission_peak_if_radiative_eV": 3.06, "emission_width_at_300_K_eV": 0.74}}, "ground_state": {"method": "r²SCAN", "program": "our DFT code", "energy_above_hull_meV_per_atom": 7, "magnetic_order_without_4f_moments": "none"}, "notes_on_the_results": {"notes": ["At the level (0/−1) the hole is localised on a single O (one with 1 Ge and 2 Ho neighbours). Its energy is taken from the orbital that it empties, in the distorted cell with that orbital filled, since r²SCAN would spread it out, and moves with the valence-band top from r²SCAN to HSE06. It isn't known whether the defect can turn positive, since no starting structure put a second hole into the first one's distortion.", "At a charge of −1, its 4 nearest O (at first 2.09 Å away) move about 0.15 Å outwards. At a charge of 0 the defect has the localised hole. 78% of its orbital is on one O, with 7% on another O nearby. The first O's bond to Ge, of 1.74 Å, lengthens by 0.09 Å, and its 2 bonds to Ho, of 2.26 to 2.31 Å, lengthen by 0.16 Å. A bond forms between one Ge and one O, which close from 2.88 to 2.00 Å.", "At a charge of +1 it or the atoms near it can rearrange, but the best such structure that was found misses being stable by 0.71 eV where it comes nearest: one O atom nearby moves 1.2 Å towards the site, and then has 1 O at 1.51 Å.", "These energies put the crystal 7 meV per atom above its competing phases of other formulas, which is within the functional's error, so it is taken as level with them, which narrows the chemical potentials' range or fixes them.", "At a charge of 0 the defect can capture an electron from the conduction-band bottom, which frees 4.58 eV. The atoms then move, by 5.7 amu^½ Å in mass-weighted distance, and give 1.52 eV to phonons, so the emission peaks at 3.06 eV. Of that relaxation, 0.40 eV is the correction for the cell's size, mostly for the ions' polarisation beyond it. The motion and its forces are only those within the cell. By the forces that set off that motion, the phonons' mean energy is 46 meV, and so the Huang–Rhys factor is 33. That makes the band 0.62 eV wide at half its height in the cold, and 0.74 eV at 300 K. The two states' parabolas cross 1.5 eV up, which is the classical barrier to capture without light. Any error in HSE06's gap passes into these energies. Stiff modes rule the phonons' mean energy, so the Huang–Rhys factor is a lower bound. The electron is taken from its band's edge, though by this method it first traps itself in this crystal, by 0.81 eV, which would lower the zero-phonon line by as much. In our tests in GaN, this method's emission peaks were 0.15 to 0.9 eV too low.", "By this method a hole also traps itself in the perfect crystal, by 0.96 eV, so no more than the rest of its depth binds it to the defect.", "F₂ and O₂ are taken as no richer than at 1000 K and 1 bar, and all else is at 0 K. With the Fermi level less than 2.54 eV below the conduction-band bottom its energy is below zero, so it would form until it had pushed the Fermi level back.", "Only the nearest neighbours are listed, so longer bonds may be left out. HSE06 often makes so wide a gap too narrow, by a few tenths of an eV or, in the widest, by over 2 eV, so levels may lie further from one edge or both than is given, and one just inside the true gap may be missed. The edges' error also passes into the formation energies of charged states, and of those with a shallow or localised carrier."]}, "run_times": {"this_property": ["Our DFT code, r²SCAN single point (32 atoms, 24 k-points): 35 s on 4 vCPUs (Intel Xeon).", "Our DFT code, HSE06 single point (32 atoms, 24 k-points): 2.0 min on 16 vCPUs (AMD EPYC).", "Our DFT code, r²SCAN single point with band energies (32 atoms, 72 k-points, bands at 4 k-points): 17 s on 16 vCPUs (Intel Xeon).", "Our DFT code, r²SCAN DFPT Γ-point phonons, permittivity and Born charges with their ground state (32 atoms, 24 k-points, 24-point k-mesh for the field's response in a reduced basis): 26 min on 16 vCPUs (Intel Xeon).", "pydefect, finite-size charge corrections, 18 runs: 2 to 3 s each on 4 vCPUs, summing to 41 s.", "Its runs, timed or not, include those on the perfect crystal, and any on an element, but not those behind its hull of competing phases."]}}